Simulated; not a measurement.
{"formula": "AgGaSiS4", "space_group": "I-4", "property": "point defect", "of": {"defect": "Sr on Ag's site"}, "method": {"name": "r²SCAN supercell at one k-point, searched from several starting structures in PBEsol, corrected for its size, and set against HSE06's band edges", "program": "VASP 6.6.1, with our DFT code for the band edges and the permittivity, and pydefect 0.10.1 for the correction"}, "notes": ["Charges from +1 to −3 were calculated, in a supercell of 56 atoms whose images lie 11.5 Å apart. There, at one mean-value k-point, away from Γ, VASP relaxed 18 defect structures with PBEsol, and then, with r²SCAN, the best at each charge that the defect held. A relaxation stops, often at its first step in the second functional, once it is predicted to gain under 4 meV more in the first or 8 meV in the second, and that gain is counted. One that runs out of steps may have up to 50 meV left. The size correction (after Kumagai and Oba) uses a static permittivity of 8.1 to 8.2 by axis.", "This Sr has its usual valence at a charge of +1, so at −1 and −3 the last electrons may be trapped on the host's atoms beside it. Only the nearest neighbours are listed, so longer bonds may be left out. HSE06 often makes so wide a gap too narrow, by a few tenths of an eV or, in the widest, by over 2 eV, so levels may lie further from one edge or both than is given, and one just inside the true gap may be missed. The edges' error also passes into the formation energies of charged states, and of those with a shallow or localised carrier.", "The remaining notes are on the crystal's structure and ground state.", "r²SCAN puts Cu's and Ag's filled d levels too high, so such a compound's gap is typically 0.6 to 1.1 eV too narrow, and can close."], "caution": "Some of these results are doubtful; see the notes after them.", "values": {"host_band_gap_eV": 3.56, "stable_charges": [1, -1, -3], "further_charges_may_be_stable": true, "transition_levels": [{"charges": "+1/-1", "above_valence_band_eV": 2.91, "below_conduction_band_eV": 0.65}, {"charges": "-1/-3", "above_valence_band_eV": 3.25, "below_conduction_band_eV": 0.31}], "formation_energy_with_fermi_level_at_valence_band_top_eV": {"+1": -0.16, "-1": 5.67, "-2": 8.96, "-3": 12.15}, "formation_energy_with_fermi_level_in_mid_gap_eV": 1.62, "growth_for_these_energies": {"favours_the_defect": "most", "chemical_potentials_from_elements_at_0_K_eV": {"Sr": -4.58, "Ag": 0.0}, "in_equilibrium_with": ["elemental Ag", "solid AgGaS₂ from the Materials Project", "solid SrGa₂S₄ from the Materials Project"]}}, "structure": {"cell": {"a": 5.735, "c": 9.425}, "sites": [["Ag", "2a", 0, 0, 0], ["Ga", "2b", 0, 0, 0.5], ["Si", "2c", 0, 0.5, 0.25], ["S", "8g", 0.2093, 0.253, 0.3617]], "relaxed_in": "r²SCAN", "starting_structure": "a calculated one from the Alexandria database"}, "ground_state": {"method": "r²SCAN", "program": "our DFT code", "energy_above_hull_meV_per_atom": 0, "magnetic_order": "none"}, "notes_on_the_results": {"notes": ["Aligned by the mean electrostatic potential, HSE06's valence-band top lies 0.53 eV below r²SCAN's, and its conduction-band bottom 0.21 eV above r²SCAN's, whose gap is 2.82 eV with the supercell's settings. Unless it is said below, a deep level stays put while those edges move, so its depth changes by that edge's shift.", "The level (+1/−1) takes more than one electron at once, but there the charge 0 lies 0.04 eV higher with its electron self-trapped (and its self-interaction taken out), so near that a negative U isn't shown. The level (−1/−3) takes more than one electron at once, but there the charge −2 lies 0.05 eV higher, so near that a negative U isn't shown.", "At a charge of +1, it has 4 S at 2.79 Å, where Ag had 4 S at 2.55 Å. At a charge of −1, it has 5 S at 2.73 to 3.33 Å, where Ag had 4 S at 2.55 Å, and lies 0.4 Å off the site, and one Ga atom has moved 1.0 Å away from the defect's site. At a charge of −3, it has 5 S at 2.74 to 3.09 Å and 1 Ga at 3.19 Å, where Ag had 4 S at 2.55 Å, and lies 0.7 Å off the site, and one Ga atom has moved 1.7 Å away from the defect's site.", "The following capture's numbers are only for information, and aren't settled, since one of its two states is never stable. At a charge of 0 the defect can capture a hole from the valence-band top, which frees 2.95 eV. The atoms then move, by 7.0 amu^½ Å in mass-weighted distance, and give 0.80 eV to phonons, so the emission peaks at 2.15 eV. Of that relaxation, 0.13 eV is the correction for the cell's size, mostly for the ions' polarisation beyond it. The motion and its forces are only those within the cell. By the forces that set off that motion, the phonons' mean energy is 36 meV, and so the Huang–Rhys factor is 22. That makes the band 0.40 eV wide at half its height in the cold, and 0.52 eV at 300 K. The two states' parabolas cross 1.4 eV up, which is the classical barrier to capture without light. Any error in HSE06's gap passes into these energies. This capture is at the level (+1/0), 2.95 eV above the valence-band top and 0.61 eV below the conduction-band bottom. That isn't among the levels above, since the state at a charge of 0 misses being stable by 0.04 eV where it comes nearest. In that state the electron traps itself. 40% of its orbital is on one Ga, with 43% in all on four S nearby. The Ga's 4 bonds to S, of 2.30 Å, lengthen by between 0.14 and 0.20 Å. Farther out, one Sr at 4.65 Å moves most, by 0.49 Å inwards.", "At a charge of −1, −2 and −3 at least one starting structure didn't settle, or rearranged the whole cell, and is left out.", "With the Fermi level at the valence-band top, the formation energy is 2.79 eV at a charge of 0. By these runs that charge is never stable.", "With the Fermi level less than 0.16 eV above the valence-band top its energy is below zero, so it would form until it had pushed the Fermi level back."], "on_the_method": {"known_error": "Twenty donors' levels were 0.15 eV from measured ones on average, but the seven deeper than 0.1 eV were 0.4 off and the worst 1.4; formation energies were 0.5 eV off for Schottky and Frenkel pairs, nearly all in halides, and a like calculation of neutral oxygen vacancies was 0.8 eV off."}}, "run_times": {"this_property": ["Our DFT code, r²SCAN single point (7 atoms, 4×4×4 k-mesh): 6 s on 4 vCPUs (AMD EPYC).", "Our DFT code, HSE06 single point with band energies (7 atoms, 4×4×4 k-mesh, bands at 3 k-points): 27 s on 16 vCPUs (AMD EPYC).", "Our DFT code, r²SCAN single point with band energies (7 atoms, 5×5×5 k-mesh, bands at 4 k-points): 7 s on 4 vCPUs (AMD EPYC).", "Our DFT code, r²SCAN DFPT Γ-point phonons, permittivity and Born charges with their ground state (7 atoms, 4×4×4 k-mesh, further k-points of its own for the field's response): 15 s on 16 vCPUs (AMD EPYC).", "pydefect, finite-size charge corrections, 23 runs: 2 s each on 4 vCPUs (Intel Xeon), summing to 46 s.", "Its runs, timed or not, include those on the perfect crystal, and any on an element, but not those behind its hull of competing phases."]}}